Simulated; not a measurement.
{"material": "amorphous Sn₇₁Ga₁₆Zn₁₃ oxide", "nominal_atomic_percent": {"Ga": 5.73, "O": 64.16, "Sn": 25.45, "Zn": 4.66}, "how_its_cells_were_made": "The learned potential PET-MAD-S 1.6 cooled 6 melts of about 102 atoms (starting temperature 3100 to 3700 K) at 68 to 81 K/ps, with its pressure corrected to DFT's, to 45% of their starting temperature, and then to 300 K in a few ps. VASP, in r²SCAN+rVV10 without spin, then relaxed each glass's atoms and volume at 0 K. Springs kept the hot anions from pairing. So fast a quench leaves more disorder than a real glass has, and the composition may really crystallise or unmix.", "cell": "Number 2 of 6. One cell's values scatter about the glass's.", "atoms_in_the_cell": {"Ga": 6, "O": 65, "Sn": 26, "Zn": 4}, "structure": {"method": "A learned potential's quench, last relaxed in r²SCAN+rVV10 by our DFT code.", "cubic_cell_side_angstrom": 10.8, "positions_angstrom": {"Ga": [[3.18, 1.48, 5.54], [3.87, 1.37, 0.76], [0.23, 1.87, 6.12], [7.92, 2.08, 6.96], [2.7, 4.2, 7.32], [4.55, 7.06, 7.96]], "O": [[10.47, 6.1, 6.27], [8.07, 9.8, 9.35], [4.69, 3.82, 4.14], [5.5, 0.2, 8.45], [3.87, 3.25, 1.16], [4.99, 1.02, 5.27], [3.69, 6.67, 9.77], [9.57, 2.88, 6.61], [9.09, 7.24, 8.55], [8.55, 8.46, 5.89], [2.79, 5.55, 1.44], [7.04, 5.73, 5.93], [5.54, 5.27, 0.88], [8.6, 4.7, 8.04], [9.91, 9.3, 0.98], [7.9, 1.02, 0.42], [3.62, 2.6, 7.01], [5.79, 8.75, 9.96], [6.25, 6.5, 8.73], [8.63, 1.68, 8.76], [1.49, 0.61, 5.29], [5.62, 8.2, 6.66], [3.92, 5.61, 6.9], [7.51, 2.98, 5.15], [7.9, 7.22, 0.73], [4.32, 10.32, 0.66], [2.72, 2.2, 3.8], [5.46, 6.64, 3.9], [3.22, 1.52, 9.65], [7.92, 7.04, 3.29], [4.91, 4.06, 9.23], [10.78, 3.42, 10.28], [0.07, 9.22, 8.41], [2.15, 8.44, 1.1], [1.91, 1.27, 0.96], [3.55, 8.59, 8.32], [9.21, 9.51, 3.43], [6.85, 9.83, 1.55], [10.7, 0.64, 10.21], [0.06, 6.47, 1.58], [6.4, 2.92, 7.59], [3.41, 10.62, 6.67], [6.37, 9.48, 4.46], [7.84, 0.95, 3.63], [0.58, 7.98, 3.62], [9.96, 1.46, 1.82], [5.55, 1.72, 10.57], [2.3, 5.67, 3.97], [4.95, 1.03, 2.55], [4.8, 7.99, 1.65], [1.05, 10.5, 2.75], [0.94, 1.12, 7.89], [9.82, 0.15, 6.42], [9.15, 3.86, 1.56], [9.61, 4.72, 4.26], [1.38, 3.62, 6.13], [7.51, 3.79, 10.35], [2.15, 9.87, 9.89], [6.94, 3.21, 2.6], [1.14, 3.66, 2.39], [10.4, 2.03, 4.28], [2.29, 4.08, 9.18], [1.22, 8.71, 6.25], [7.25, 0.32, 6.51], [3.47, 9.24, 3.85]], "Sn": [[6.81, 4.59, 8.71], [3.75, 8.57, 10.5], [5.04, 9.79, 2.66], [8.39, 10.36, 5.07], [5.95, 2.19, 3.97], [0.97, 10.15, 0.7], [1.87, 6.98, 2.45], [10.17, 7.87, 7.03], [1.37, 2.16, 9.65], [2.0, 9.85, 7.86], [8.84, 3.04, 3.38], [6.29, 6.69, 1.99], [9.51, 7.75, 2.28], [3.74, 4.88, 10.61], [5.39, 10.21, 6.54], [3.07, 4.03, 2.94], [6.85, 7.54, 5.08], [6.4, 10.66, 10.37], [8.86, 4.77, 6.12], [0.97, 1.71, 2.84], [9.04, 2.57, 10.71], [9.68, 0.03, 8.54], [1.62, 9.56, 4.45], [4.81, 2.1, 8.58], [7.58, 7.82, 9.61], [8.62, 10.76, 1.95]], "Zn": [[5.1, 5.25, 5.33], [6.17, 3.36, 0.88], [0.71, 5.03, 4.91], [0.04, 4.62, 1.11]]}}, "density": {"method": "The volume that VASP's r²SCAN+rVV10 gave after the learned potential's quench.", "known_error": "It was 4% from the measured density (root mean square) in 45 oxide glasses and dense films.", "g_per_cm3": 6.34}, "thermal_conductivity": {"method": "Calculated by the harmonic theory of Allen and Feldman, in r²SCAN+rVV10 without spin, by our plane-wave PAW DFT code. That relaxed the cell's atoms again at its volume, to 0.003 eV/Å, and found its force constants by perturbation theory, at 500 eV and Γ. They were interpolated to 4×4×4 wavevectors, with the long-ranged forces of the Born charges. A mode's diffusivity sums its couplings to the others by the heat flux, and we gave that sum's delta function a Gaussian's standard deviation of 1 meV, which is four spacings of the lower half of the modes. The modes have Bose–Einstein statistics, and the structure is frozen at every temperature. Anharmonicity, the long free paths of sound waves, any electrons' heat and a film's interfaces are left out.", "known_error": "It usually reads low, and it failed its check on films. For about 55 bulk oxide glasses at room temperature, it gave a median 0.8 of the measured value, and 0.65 to 1.1 for eight in ten. About a quarter of those were measured as diffusivities, which we multiplied by our own heat capacities. For 19 oxide and nitride films the median was 0.8 too, but that range was 0.5 to 1.6, and it predicted the changes between one laboratory's films no better than assuming none. In–Zn and In–Ga–Zn oxides read 0.45 to 0.75, and no oxide of Hf or Zr could be checked. Other temperatures are nearly unchecked, and the cold values can be much lower still, as Si₃N₄'s was at 100 K.", "at_300_k_w_per_m_k": 0.872, "along_x_y_and_z_at_300_k_w_per_m_k": [0.862, 0.901, 0.852], "by_temperature_w_per_m_k": {"100 K": 0.461, "150 K": 0.624, "200 K": 0.737, "250 K": 0.816, "300 K": 0.872, "400 K": 0.941, "500 K": 0.979, "600 K": 1.0}}, "dielectric_response": {"method": "Perturbation theory in r²SCAN+rVV10 by our DFT code, on a shifted 2×2×2 mesh, with the ions' part from the harmonic modes at Γ. One soft mode can dominate that part in a cell.", "known_error": "These weren't themselves checked against measurements. In 356 oxide cells both constants were a median 2% above those of a method in VASP, whose static constant erred by about 25% against measured oxides. That one was 1.6 to 1.8 times too high for five of nine films with much La or Zr, and only 0.4 to 0.6 of the four highest measured constants, those of Nb₂O₅, SrTa₂O₆, LaLuO₃ and a bismuth borate.", "electronic_dielectric_constant": 4.26, "static_dielectric_constant": 18.5, "mean_born_charges_e": {"Ga": 3.23, "O": -2.07, "Sn": 4.09, "Zn": 2.25}}, "run_times": ["r²SCAN+rVV10 relaxation, perturbation theory with a field and Allen–Feldman sums in our DFT code (101 atoms): 670 s on 16 vCPUs (AMD EPYC)."]}